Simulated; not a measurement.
{"formula": "C11H19NO5", "space_group": "P2_1", "property": "electric field gradients and quadrupole couplings", "method": {"name": "r²SCAN+rVV10", "program": "dft", "known_error": "In our tests on 74 crystals, 83 quadrupole couplings of various elements lay typically 10% from the measured ones, and within 25% four times in five, though small ones can be far off."}, "notes": ["The gradients are for atoms at rest. Vzz is the tensor's principal value of largest size. A coupling is the size of eQVzz/h, for the isotope's tabulated quadrupole moment Q (Stone, IAEA, INDC(NDS)-0833, 2021). A site's number counts its element's sites in the structure's order.", "Our tests had no ²H, and no ¹⁴N in a molecule. Where water or a CH₃, NH₃ or NH₄ group turns, a measured coupling is an average, and can be far smaller.", "The remaining notes are on the crystal's structure and ground state.", "In a crystal of molecules, the gap in r²SCAN+rVV10 was typically 35 to 45% narrower than by G₀W₀ in our tests."], "caution": "Some of these results are doubtful; see the notes after them.", "values": {"sites": {"C1": {"Vzz_1e21_V_per_m2": 0.78, "asymmetry": 0.42}, "C2": {"Vzz_1e21_V_per_m2": 2.07, "asymmetry": 0.98}, "C3": {"Vzz_1e21_V_per_m2": 3.3, "asymmetry": 0.25}, "C4": {"Vzz_1e21_V_per_m2": 5.15, "asymmetry": 0.05}, "C5": {"Vzz_1e21_V_per_m2": 3.51, "asymmetry": 0.32}, "C6": {"Vzz_1e21_V_per_m2": 0.7, "asymmetry": 0.2}, "C7": {"Vzz_1e21_V_per_m2": 0.76, "asymmetry": 0.71}, "C8": {"Vzz_1e21_V_per_m2": 1.28, "asymmetry": 0.89}, "C9": {"Vzz_1e21_V_per_m2": 2.79, "asymmetry": 0.37}, "C10": {"Vzz_1e21_V_per_m2": 3.93, "asymmetry": 0.05}, "C11": {"Vzz_1e21_V_per_m2": 3.84, "asymmetry": 0.83}, "H1": {"Vzz_1e21_V_per_m2": 2.69, "asymmetry": 0.04, "isotope": "2H", "quadrupole_coupling_size_MHz": 0.186, "highest_NQR_line_MHz": 0.141}, "H2": {"Vzz_1e21_V_per_m2": 2.77, "asymmetry": 0.04, "isotope": "2H", "quadrupole_coupling_size_MHz": 0.191, "highest_NQR_line_MHz": 0.145}, "H3": {"Vzz_1e21_V_per_m2": 2.84, "asymmetry": 0.03, "isotope": "2H", "quadrupole_coupling_size_MHz": 0.196, "highest_NQR_line_MHz": 0.149}, "H4": {"Vzz_1e21_V_per_m2": 2.82, "asymmetry": 0.03, "isotope": "2H", "quadrupole_coupling_size_MHz": 0.195, "highest_NQR_line_MHz": 0.148}, "H5": {"Vzz_1e21_V_per_m2": 2.7, "asymmetry": 0.06, "isotope": "2H", "quadrupole_coupling_size_MHz": 0.187, "highest_NQR_line_MHz": 0.143}, "H6": {"Vzz_1e21_V_per_m2": 2.76, "asymmetry": 0.02, "isotope": "2H", "quadrupole_coupling_size_MHz": 0.191, "highest_NQR_line_MHz": 0.144}, "H7": {"Vzz_1e21_V_per_m2": 2.6, "asymmetry": 0.06, "isotope": "2H", "quadrupole_coupling_size_MHz": 0.18, "highest_NQR_line_MHz": 0.138}, "H8": {"Vzz_1e21_V_per_m2": 2.81, "asymmetry": 0.01, "isotope": "2H", "quadrupole_coupling_size_MHz": 0.194, "highest_NQR_line_MHz": 0.146}, "H9": {"Vzz_1e21_V_per_m2": 2.78, "asymmetry": 0.04, "isotope": "2H", "quadrupole_coupling_size_MHz": 0.192, "highest_NQR_line_MHz": 0.146}, "H10": {"Vzz_1e21_V_per_m2": 2.62, "asymmetry": 0.13, "isotope": "2H", "quadrupole_coupling_size_MHz": 0.181, "highest_NQR_line_MHz": 0.142}, "H11": {"Vzz_1e21_V_per_m2": 2.82, "asymmetry": 0.02, "isotope": "2H", "quadrupole_coupling_size_MHz": 0.195, "highest_NQR_line_MHz": 0.147}, "H12": {"Vzz_1e21_V_per_m2": 2.77, "asymmetry": 0.08, "isotope": "2H", "quadrupole_coupling_size_MHz": 0.192, "highest_NQR_line_MHz": 0.148}, "H13": {"Vzz_1e21_V_per_m2": 2.72, "asymmetry": 0.01, "isotope": "2H", "quadrupole_coupling_size_MHz": 0.188, "highest_NQR_line_MHz": 0.142}, "H14": {"Vzz_1e21_V_per_m2": 2.69, "asymmetry": 0.07, "isotope": "2H", "quadrupole_coupling_size_MHz": 0.186, "highest_NQR_line_MHz": 0.143}, "H15": {"Vzz_1e21_V_per_m2": 2.69, "asymmetry": 0.05, "isotope": "2H", "quadrupole_coupling_size_MHz": 0.186, "highest_NQR_line_MHz": 0.142}, "H16": {"Vzz_1e21_V_per_m2": 2.8, "asymmetry": 0.03, "isotope": "2H", "quadrupole_coupling_size_MHz": 0.193, "highest_NQR_line_MHz": 0.146}, "H17": {"Vzz_1e21_V_per_m2": 2.81, "asymmetry": 0.03, "isotope": "2H", "quadrupole_coupling_size_MHz": 0.194, "highest_NQR_line_MHz": 0.147}, "H18": {"Vzz_1e21_V_per_m2": 2.74, "asymmetry": 0.01, "isotope": "2H", "quadrupole_coupling_size_MHz": 0.19, "highest_NQR_line_MHz": 0.143}, "H19": {"Vzz_1e21_V_per_m2": 2.7, "asymmetry": 0.1, "isotope": "2H", "quadrupole_coupling_size_MHz": 0.186, "highest_NQR_line_MHz": 0.144}, "O1": {"Vzz_1e21_V_per_m2": -13.5, "asymmetry": 0.69, "isotope": "17O", "quadrupole_coupling_size_MHz": 8.36, "highest_NQR_line_MHz": 2.33}, "O2": {"Vzz_1e21_V_per_m2": 16.6, "asymmetry": 0.55, "isotope": "17O", "quadrupole_coupling_size_MHz": 10.2, "highest_NQR_line_MHz": 2.92}, "O3": {"Vzz_1e21_V_per_m2": -14.2, "asymmetry": 0.11, "isotope": "17O", "quadrupole_coupling_size_MHz": 8.81, "highest_NQR_line_MHz": 2.64}, "O4": {"Vzz_1e21_V_per_m2": 12.8, "asymmetry": 0.2, "isotope": "17O", "quadrupole_coupling_size_MHz": 7.89, "highest_NQR_line_MHz": 2.35}, "O5": {"Vzz_1e21_V_per_m2": -18.3, "asymmetry": 0.98, "isotope": "17O", "quadrupole_coupling_size_MHz": 11.3, "highest_NQR_line_MHz": 3.0}, "N": {"Vzz_1e21_V_per_m2": -9.95, "asymmetry": 0.05, "Vzz_axis": "at 90° to its shortest bond (to C)", "isotope": "14N", "quadrupole_coupling_size_MHz": 4.92, "highest_NQR_line_MHz": 3.76}}}, "structure": {"cell": {"a": 6.3, "b": 9.348, "c": 10.006, "beta": 90.84}, "sites": [["C", "2a", 0.0415, 0, 0.4476], ["C", "2a", 0.1291, 0.4182, 0.2761], ["C", "2a", 0.1366, 0.353, 0.0385], ["C", "2a", 0.1881, 0.4768, 0.5128], ["C", "2a", 0.2754, 0.2461, 0.9654], ["C", "2a", 0.2988, 0.6163, 0.4801], ["C", "2a", 0.3075, 0.3953, 0.6212], ["C", "2a", 0.323, 0.133, 0.0718], ["C", "2a", 0.3666, 0.2264, 0.1943], ["C", "2a", 0.3882, 0.7383, 0.1404], ["C", "2a", 0.4058, 0.7822, 0.8011], ["H", "2a", 0.0312, 0.8245, 0.9693], ["H", "2a", 0.0398, 0.054, 0.3506], ["H", "2a", 0.1275, 0.0661, 0.5196], ["H", "2a", 0.1228, 0.8976, 0.4375], ["H", "2a", 0.1605, 0.4613, 0.0008], ["H", "2a", 0.1805, 0.069, 0.0882], ["H", "2a", 0.1977, 0.2024, 0.8757], ["H", "2a", 0.2196, 0.6695, 0.3964], ["H", "2a", 0.2298, 0.293, 0.6408], ["H", "2a", 0.2393, 0.9503, 0.7671], ["H", "2a", 0.2929, 0.6866, 0.5669], ["H", "2a", 0.2759, 0.8128, 0.1847], ["H", "2a", 0.311, 0.4579, 0.7132], ["H", "2a", 0.3007, 0.6646, 0.0747], ["H", "2a", 0.3435, 0.1689, 0.2881], ["H", "2a", 0.4644, 0.5968, 0.455], ["H", "2a", 0.4701, 0.3744, 0.5905], ["H", "2a", 0.4531, 0.0614, 0.0484], ["H", "2a", 0.4668, 0.6766, 0.2195], ["O", "2a", 0.0041, 0.0139, 0.7446], ["O", "2a", 0.2047, 0.38, 0.3963], ["O", "2a", 0.2541, 0.703, 0.8149], ["O", "2a", 0.3919, 0.9201, 0.7735], ["O", "2a", 0.4635, 0.3215, 0.931], ["N", "2a", 0.2098, 0.3394, 0.1778]], "relaxed_in": "r²SCAN+rVV10", "starting_structure": "a measured one from the Crystallography Open Database"}, "ground_state": {"method": "r²SCAN+rVV10", "program": "dft", "energy_above_hull_meV_per_atom": 145, "magnetic_order": "none"}, "notes_on_the_results": {"notes": ["Among the atoms of N, Vzz lies along 2 different directions.", "By Löwdin's projections, N's p orbital along the axis of Vzz holds 1.61 electrons, and the two across it 1.17 each on average. These counts move charge from anions to cations, so they compare only between sites with like neighbours, and to about 0.03 electron. In our tests such counts followed large changes of a gradient, but not always those of about 10%.", "Where the asymmetry is near 1, Vzz's sign and axis say little."]}, "run_times": {"this_property": ["r²SCAN+rVV10 single point with electric field gradients (72 atoms, 72 k-points): 38 s on 16 vCPUs (Intel Xeon).", "r²SCAN+rVV10 single point (72 atoms, 72 k-points): 72 s on 16 vCPUs (Intel Xeon).", "Together these used 29 vCPU-minutes."]}}